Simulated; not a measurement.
{"material": "Pnma SrNbO₃(010) on Pnma Ir₃Si₄(100)", "family": "joints between two conductors", "design": {"substrate": "Ir3Si4", "film": "SrNbO3", "fit": 1}, "method": "One abrupt interface between two stoichiometric slabs in vacuum, at 0 K, with the film strained to the substrate. Indices are on the axes of each space group's standard setting. Each crystal was relaxed beforehand in r²SCAN+rVV10 in VASP. The learned potential PET-MAD ranked its faces and endings, and with D3 chose the arrangement, and but for magnetic metals and some other magnets set the film's thinning and inner displacements and each slab's far face, which DFT holds as they are. r²SCAN+rVV10 in our DFT code (PAW, 480 eV, dipole correction) relaxed up to 6 Å on each side of the interface, and the same atoms of each slab alone, for up to three pairs of endings. The values are those of the pair with the highest work of separation less the cost of its two cuts, which is the potential's less what the bare slabs gain in DFT.", "check_against_measurements": {"summary": "The works were compared with published values for 30 pairs. The 6 pairs of solid elements, whose values rest on estimated surface energies, were 0.27 J/m² off (root mean square), but the 24 of a metal on a carbide, nitride or boride, mostly measured as liquid drops and then raised by 28% (the median by which the solid metals' calculated surface energies exceed their liquids' measured surface tensions), were 1.3 J/m² too high on average, and their differences hardly beat predicting none (1.15 against 1.26 J/m²). The work functions of 41 faces, nearly all of elements, were 0.31 eV off, and 0.11 eV too low on average. Works between other compounds, and the distance, are unchecked. About a fifth of the library was added after this comparison: most of its magnets, ordered alloys and semimetals, every crystal of over 24 atoms, and those with Pr, Nd or a noble gas.", "properties": {"work of separation": {"bar": "missed, with an error in a change of 1.18 J/m², against a bar of 0.45 and 1.44 for predicting no change", "least_change_taken_as_resolved": "1.45 J/m²"}, "contact potential": {"bar": "missed, with an error in a change of 0.41 eV, against a bar of 0.30 and 0.82 for predicting no change", "least_change_taken_as_resolved": "0.45 eV"}}}, "warnings": ["SrNbO₃ is taken to have no magnetic order, and so has no spin here, whether or not r²SCAN would give it a moment.", "Only those faces of Ir₃Si₄ that have small cells were tried, so it may have one of lower energy.", "Nothing tests how far the two crystals would react in time, or whether this interface could be grown. Other faces, endings or oxygen contents can give very different values."], "caution": "Some of these results are doubtful; see the notes after them.", "substrate": {"formula": "Ir3Si4", "space_group": "Pnma", "lattice_lengths_A": [18.859, 3.691, 5.79], "face": "(100)", "cells_in_the_ending": 1, "outer_planes_before_relaxing": "Si, Ir₂ at 1.0 Å, Si at 1.6 Å, Si at 2.6 Å", "on_the_relaxed_bare_face": "each element's outermost atom lies at a depth of 0.0 Å for Si and 1.0 Å for Ir", "bare_work_function_eV": 4.83}, "film": {"formula": "SrNbO3", "space_group": "Pnma", "lattice_lengths_A": [5.676, 8.051, 5.684], "face": "(010)", "cells_in_the_ending": 1, "outer_planes_before_relaxing": "Nb₂O₄, Sr₂O₂ at 2.1 Å", "on_the_relaxed_bare_face": "each element's outermost atom lies at a depth of 0.0 Å for O, 0.1 Å for Nb and 1.9 Å for Sr", "note": "The lattice lengths are the unstrained crystal's, and the bare levels the strained film's.", "bare_work_function_eV": 1.96}, "fit": "2 cells of SrNbO₃(010) on 3 of Ir₃Si₄(100), with [001] along [001], in 64.1 Å² and 144 atoms; the film is strained by +1.9% and −2.5% in the plane and +0.2% along its normal", "values": {"work_of_separation_J_per_m2": 2.39, "shortest_distance_across_A": 1.67, "contact_potential_eV": -2.87}, "standard_errors": {"work_of_separation_J_per_m2": 0.1, "contact_potential_eV": 0.14, "shortest_distance_across_A": 0.02}, "definitions": {"work_of_separation_J_per_m2": "The energy to part the interface into two relaxed slabs, with the film still strained.", "shortest_distance_across_A": "The shortest distance between an atom of the substrate and one of the film.", "contact_potential_eV": "The film's work function less the substrate's, on the bare faces that join.", "standard_errors": "Rough allowances for tied endings, a field in a slab, charge in r²SCAN's bands or a semimetal's gap on the k-mesh. They aren't statistical, and leave out the method's own error."}, "search": ["the learned potential PET-MAD, with D3's dispersion, relaxed 48 placings of 6 pairs of endings, and has a work of separation of 2.50 J/m² for this one", "Ir₃Si₄ ends, before relaxing and in one cell of its face, in Si, Ir₂ at 1.0 Å, Si at 1.6 Å, Si at 2.6 Å", "SrNbO₃ ends, before relaxing and in one cell of its face, in Nb₂O₄, Sr₂O₂ at 2.1 Å"], "other_endings": ["in the same DFT with Ir₃Si₄ ending in Si, Si at 1.0 Å, Ir₂ at 1.6 Å, Si at 2.6 Å, which ranks 0.06 J/m² behind: contact potential −2.58 eV and work of separation 2.19 J/m², with a bare work function of 4.54 eV for Ir₃Si₄ and O–Si nearest across (its joined cell's furthest atom, of O, moved 0.69 Å)", "in the same DFT with Ir₃Si₄ ending in Si, Ir at 0.3 Å, Ir at 1.5 Å, Si at 1.9 Å, which ranks 0.27 J/m² behind: contact potential −2.79 eV and work of separation 1.99 J/m², with a bare work function of 4.75 eV for Ir₃Si₄ and O–Si nearest across (its joined cell's furthest atom, of O, moved 0.64 Å)", "another pair of endings ties with the first, in this ranking or in the potential's alone, so its values could have come first"], "bonding": "shortest distance across 1.67 Å (O–Si, the film's atom first); contacts within 1.17 times their covalent radii and 0.7 Å of both atoms' shortest: O–Si 3.1 per nm² at 1.67 Å, Nb–Si 3.1 per nm² at 2.46–2.97 Å, Nb–Ir 9.4 per nm² at 2.59–2.98 Å", "structure": {"cell_A": [[0.0, 5.79, 0.0], [-11.073, 0.0, 0.0], [0.0, 0.0, 43.2]], "symbols": "Si Ir Ir Si Si Si Ir Ir Si Si Si Ir Ir Si Si Ir Ir Si Si Si Ir Ir Si Si Si Ir Ir Si Si Ir Ir Si Si Si Ir Ir Si Si Si Ir Ir Si Si Ir Ir Si Si Si Ir Ir Si Si Si Ir Ir Si Si Ir Ir Si Si Si Ir Ir Si Si Si Ir Ir Si Si Ir Ir Si Si Si Ir Ir Si Si Si Ir Ir Si Sr Sr O O O O Nb Nb O O Sr Sr O O O O Nb Nb O O Sr Sr O O O O Nb Nb O O Sr Sr O O O O Nb Nb O O Sr Sr O O O O Nb Nb O O Sr Sr O O O O Nb Nb O O", "substrate_atoms": 84, "positions_from_the_learned_potential_A": [[-4.62, 1.75, 6.59], [-6.46, 2.94, 7.53], [-4.62, 5.16, 7.48], [-6.47, 0.63, 7.92], [-4.62, 3.32, 9.05], [-4.62, 0.15, 9.76], [-6.46, 1.72, 10.15], [-4.61, 4.03, 11.33], [-6.46, 5.64, 11.67], [-6.46, 2.45, 12.45], [-4.61, 5.14, 13.45], [-6.46, 0.62, 14.02], [-4.61, 2.9, 14.06], [-6.46, 4.15, 15.07], [-4.61, 1.25, 15.83], [-6.46, 0.0, 16.84], [-4.61, 3.52, 16.88], [-6.46, 2.25, 17.46], [-4.61, 5.34, 18.45], [-4.61, 2.71, 19.21], [-6.47, 1.11, 19.54], [-4.62, 4.59, 20.74], [-6.5, 3.02, 21.09], [-6.48, 0.34, 21.8], [-4.61, 3.42, 22.83], [-6.49, 2.16, 23.41], [-4.62, 5.78, 23.41], [-6.32, 4.4, 24.44], [-0.93, 1.75, 6.59], [-2.77, 2.94, 7.53], [-0.93, 5.16, 7.48], [-2.78, 0.63, 7.92], [-0.93, 3.32, 9.05], [-0.92, 0.15, 9.76], [-2.77, 1.72, 10.15], [-0.92, 4.03, 11.33], [-2.77, 5.64, 11.67], [-2.77, 2.45, 12.45], [-0.92, 5.14, 13.45], [-2.77, 0.62, 14.02], [-0.92, 2.9, 14.06], [-2.77, 4.15, 15.07], [-0.92, 1.25, 15.83], [-2.77, 0.0, 16.84], [-0.92, 3.52, 16.88], [-2.77, 2.25, 17.46], [-0.92, 5.34, 18.45], [-0.91, 2.73, 19.22], [-2.75, 1.11, 19.55], [-0.91, 4.63, 20.78], [-2.74, 3.02, 21.09], [-2.75, 0.34, 21.81], [-0.92, 3.49, 22.97], [-2.74, 2.16, 23.41], [-1.02, 5.76, 23.57], [-2.9, 4.41, 24.44], [-8.31, 1.75, 6.59], [-10.16, 2.94, 7.53], [-8.31, 5.16, 7.48], [-10.16, 0.63, 7.92], [-8.31, 3.32, 9.05], [-8.31, 0.15, 9.76], [-10.15, 1.72, 10.15], [-8.31, 4.03, 11.33], [-10.15, 5.64, 11.67], [-10.15, 2.45, 12.45], [-8.3, 5.14, 13.45], [-10.15, 0.62, 14.02], [-8.3, 2.9, 14.06], [-10.15, 4.15, 15.07], [-8.3, 1.25, 15.83], [-10.15, 0.0, 16.84], [-8.3, 3.52, 16.88], [-10.15, 2.25, 17.46], [-8.3, 5.34, 18.45], [-8.32, 2.74, 19.22], [-10.15, 1.13, 19.58], [-8.33, 4.64, 20.78], [-10.15, 3.02, 21.16], [-10.15, 0.4, 21.9], [-8.31, 3.49, 22.97], [-10.15, 2.24, 23.47], [-8.2, 5.75, 23.57], [-10.15, 4.64, 24.32], [-10.07, 0.18, 36.45], [-7.29, 3.33, 36.45], [-7.4, 0.01, 36.61], [-4.64, 3.5, 36.61], [-8.61, 1.89, 34.77], [-5.85, 1.62, 34.77], [-4.59, 3.19, 34.62], [-7.36, 0.32, 34.62], [-6.12, 4.52, 34.42], [-8.89, 4.79, 34.43], [-4.66, 0.32, 32.54], [-7.42, 3.2, 32.54], [-7.35, 0.54, 32.6], [-10.12, 2.97, 32.6], [-8.82, 4.71, 30.8], [-6.04, 4.6, 30.9], [-7.37, 0.3, 30.52], [-4.61, 3.22, 30.54], [-5.93, 1.72, 30.48], [-8.71, 1.78, 30.47], [-10.14, 0.34, 28.49], [-7.13, 3.28, 28.1], [-7.22, 0.01, 28.68], [-4.62, 3.55, 28.69], [-8.75, 1.83, 26.85], [-5.99, 1.44, 26.69], [-4.61, 1.8, 25.24], [-7.64, 0.42, 26.07], [-6.32, 4.6, 26.11], [-8.8, 4.77, 26.82], [-4.53, 0.18, 36.45], [-1.76, 3.33, 36.45], [-1.87, 0.01, 36.61], [-10.18, 3.5, 36.61], [-3.08, 1.89, 34.77], [-0.31, 1.62, 34.77], [-10.13, 3.19, 34.62], [-1.83, 0.32, 34.62], [-0.58, 4.52, 34.42], [-3.35, 4.79, 34.43], [-10.19, 0.32, 32.54], [-1.89, 3.2, 32.54], [-1.82, 0.54, 32.6], [-4.58, 2.97, 32.6], [-3.28, 4.7, 30.9], [-0.49, 4.62, 30.8], [-1.85, 0.3, 30.52], [-10.15, 3.2, 30.52], [-0.4, 1.67, 30.48], [-3.17, 1.84, 30.48], [-4.62, 0.24, 28.34], [-2.11, 3.28, 28.1], [-2.01, 0.01, 28.68], [-10.14, 3.38, 28.63], [-3.25, 1.43, 26.69], [-0.49, 1.84, 26.86], [-10.15, 3.3, 26.48], [-1.58, 0.42, 26.07], [-0.42, 4.77, 26.82], [-2.91, 4.61, 26.11]], "relaxed_positions_A": [[-4.62, 1.75, 6.59], [-6.46, 2.94, 7.53], [-4.62, 5.16, 7.48], [-6.47, 0.63, 7.92], [-4.62, 3.32, 9.05], [-4.62, 0.15, 9.76], [-6.46, 1.72, 10.15], [-4.61, 4.03, 11.33], [-6.46, 5.64, 11.67], [-6.46, 2.45, 12.45], [-4.61, 5.14, 13.45], [-6.46, 0.62, 14.02], [-4.61, 2.9, 14.06], [-6.46, 4.15, 15.07], [-4.61, 1.25, 15.83], [-6.46, 0.0, 16.84], [-4.61, 3.52, 16.88], [-6.46, 2.25, 17.46], [-4.61, 5.34, 18.45], [-4.61, 2.73, 19.24], [-6.47, 1.13, 19.55], [-4.61, 4.64, 20.74], [-6.5, 3.05, 21.1], [-6.49, 0.42, 21.83], [-4.61, 3.51, 22.86], [-6.44, 2.23, 23.47], [-4.61, 5.85, 23.47], [-6.33, 4.45, 24.48], [-0.93, 1.75, 6.59], [-2.77, 2.94, 7.53], [-0.93, 5.16, 7.48], [-2.78, 0.63, 7.92], [-0.93, 3.32, 9.05], [-0.92, 0.15, 9.76], [-2.77, 1.72, 10.15], [-0.92, 4.03, 11.33], [-2.77, 5.64, 11.67], [-2.77, 2.45, 12.45], [-0.92, 5.14, 13.45], [-2.77, 0.62, 14.02], [-0.92, 2.9, 14.06], [-2.77, 4.15, 15.07], [-0.92, 1.25, 15.83], [-2.77, 0.0, 16.84], [-0.92, 3.52, 16.88], [-2.77, 2.25, 17.46], [-0.92, 5.34, 18.45], [-0.9, 2.75, 19.24], [-2.76, 1.13, 19.55], [-0.89, 4.64, 20.76], [-2.73, 3.05, 21.1], [-2.74, 0.42, 21.83], [-0.93, 3.51, 22.99], [-2.78, 2.23, 23.47], [-1.03, 5.77, 23.54], [-2.89, 4.45, 24.48], [-8.31, 1.75, 6.59], [-10.16, 2.94, 7.53], [-8.31, 5.16, 7.48], [-10.16, 0.63, 7.92], [-8.31, 3.32, 9.05], [-8.31, 0.15, 9.76], [-10.15, 1.72, 10.15], [-8.31, 4.03, 11.33], [-10.15, 5.64, 11.67], [-10.15, 2.45, 12.45], [-8.3, 5.14, 13.45], [-10.15, 0.62, 14.02], [-8.3, 2.9, 14.06], [-10.15, 4.15, 15.07], [-8.3, 1.25, 15.83], [-10.15, 0.0, 16.84], [-8.3, 3.52, 16.88], [-10.15, 2.25, 17.46], [-8.3, 5.34, 18.45], [-8.32, 2.75, 19.24], [-10.15, 1.15, 19.58], [-8.33, 4.64, 20.76], [-10.15, 3.03, 21.17], [-10.15, 0.51, 21.96], [-8.3, 3.51, 22.99], [-10.15, 2.3, 23.58], [-8.2, 5.77, 23.54], [-10.15, 4.67, 24.31], [-10.06, 0.21, 36.59], [-7.29, 3.36, 36.6], [-7.4, 0.03, 36.75], [-4.64, 3.53, 36.75], [-8.61, 1.92, 34.91], [-5.84, 1.65, 34.91], [-4.59, 3.22, 34.76], [-7.36, 0.35, 34.76], [-6.11, 4.55, 34.56], [-8.88, 4.81, 34.57], [-4.65, 0.35, 32.68], [-7.42, 3.22, 32.68], [-7.35, 0.57, 32.74], [-10.11, 3.0, 32.74], [-8.8, 4.72, 30.97], [-6.02, 4.64, 31.05], [-7.37, 0.33, 30.64], [-4.61, 3.25, 30.66], [-5.95, 1.76, 30.64], [-8.73, 1.79, 30.61], [-10.15, 0.39, 28.47], [-7.13, 3.36, 28.11], [-7.21, 0.02, 28.84], [-4.61, 3.56, 28.81], [-8.72, 1.94, 26.92], [-6.0, 1.45, 26.74], [-4.61, 1.86, 25.32], [-7.67, 0.54, 26.03], [-6.31, 4.67, 26.13], [-8.79, 4.86, 26.81], [-4.53, 0.21, 36.59], [-1.75, 3.36, 36.6], [-1.86, 0.03, 36.75], [-10.18, 3.53, 36.75], [-3.07, 1.92, 34.91], [-0.3, 1.65, 34.91], [-10.13, 3.22, 34.76], [-1.82, 0.35, 34.76], [-0.58, 4.55, 34.56], [-3.35, 4.81, 34.57], [-10.19, 0.35, 32.68], [-1.88, 3.22, 32.68], [-1.81, 0.57, 32.74], [-4.58, 3.0, 32.74], [-3.27, 4.71, 31.05], [-0.48, 4.65, 30.98], [-1.86, 0.33, 30.64], [-10.15, 3.24, 30.61], [-0.41, 1.72, 30.61], [-3.19, 1.84, 30.64], [-4.61, 0.24, 28.35], [-2.1, 3.36, 28.11], [-2.01, 0.03, 28.84], [-10.15, 3.47, 28.78], [-3.23, 1.45, 26.74], [-0.51, 1.94, 26.92], [-10.15, 3.34, 26.38], [-1.56, 0.54, 26.03], [-0.44, 4.86, 26.81], [-2.91, 4.67, 26.13]], "largest_force_eV_per_A": 0.064}, "notes_on_the_results": {"warnings": ["The joined cell has rearranged, moving an atom of Nb in SrNbO₃ by 1.9 Å, and another search could end elsewhere.", "The crystals have begun to react or mix, and the values include that. These atoms have lost at least half of their shortest bonds to their own crystal, and are bonded to the other: 1 Nb of SrNbO₃ (from O to Ir) and 2 O of SrNbO₃ (from Nb to Si)."]}, "run_times": ["structure search with the learned potential PET-MAD and D3 (144 atoms): 270 s on 16 vCPUs (Intel Xeon).", "r²SCAN+rVV10 relaxation of a slab in our DFT code, 7 runs (60 to 144 atoms): 268 to 4,106 s each on 16 vCPUs (Intel Xeon).", "r²SCAN+rVV10 single point of a slab in our DFT code, 4 runs (60 to 144 atoms): 360 to 3,034 s each on 16 vCPUs (Intel Xeon).", "r²SCAN+rVV10 relaxation of a slab in our DFT code, 3 runs (84 atoms): 100 to 189 s each on 16 vCPUs (Intel Xeon).", "r²SCAN+rVV10 single point of a slab in our DFT code, 3 runs (84 atoms): 69 to 153 s each on 16 vCPUs (AMD EPYC, Intel Xeon)."]}